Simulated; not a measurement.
{"formula": "Mn3Fe4V6O24", "space_group": "P-1", "property": "electric field gradients and quadrupole couplings", "method": {"name": "r²SCAN+U (U = 1.7 eV on Mn, 2.5 eV on Fe and 1 eV on V)", "program": "dft", "known_error": "In our tests on 74 crystals, none a known magnet or with a U, 83 quadrupole couplings lay typically 10% from the measured ones, but small ones can be far off, and in four salts with nearly degenerate d orbitals Fe's Mössbauer splittings were mostly 1.6 to 3 times too large."}, "notes": ["The gradients are for atoms at rest. Vzz is the tensor's principal value of largest size. A coupling is the size of eQVzz/h, for the isotope's tabulated quadrupole moment Q (Stone, IAEA, INDC(NDS)-0833, 2021). A site's number counts its element's sites in the structure's order.", "The gradients are those of the magnetic state, whose order, uneven filling of the orbitals or slight distortion can give a site a gradient or an asymmetry that the structure's symmetry forbids. Where it makes a site's atoms differ, the largest is given. An NQR line leaves out the hyperfine field of that order, which would split it.", "The remaining notes are on the crystal's structure and ground state.", "In our tests on oxides, the gap in r²SCAN with a U missed measured ones by 0.5 eV on average, and was about as often too wide as too narrow.", "r²SCAN+U can choose the wrong magnetic order, or give one to a crystal that really has none."], "caution": "Some of these results are doubtful; see the notes after them.", "structure": {"cell": {"a": 6.695, "b": 8.166, "c": 9.799, "alpha": 105.54, "beta": 106.14, "gamma": 102.47}, "sites": [["Mn", "1a", 0, 0, 0], ["Mn", "2i", 0.2856, 0.8049, 0.2942], ["Fe", "2i", 0.0461, 0.7102, 0.519], ["Fe", "2i", 0.3793, 0.455, 0.1083], ["V", "2i", 0.1026, 0.592, 0.8332], ["V", "2i", 0.2206, 0.1558, 0.7708], ["V", "2i", 0.3966, 0.2337, 0.3694], ["O", "2i", 0.0119, 0.2116, 0.6606], ["O", "2i", 0.0699, 0.5509, 0.6428], ["O", "2i", 0.1303, 0.5319, 0.1523], ["O", "2i", 0.13, 0.8023, 0.9161], ["O", "2i", 0.1824, 0.9395, 0.6906], ["O", "2i", 0.2168, 0.2038, 0.9558], ["O", "2i", 0.2366, 0.2873, 0.4684], ["O", "2i", 0.2559, 0.0246, 0.2342], ["O", "2i", 0.3317, 0.5356, 0.9226], ["O", "2i", 0.3561, 0.7624, 0.5043], ["O", "2i", 0.441, 0.3761, 0.2754], ["O", "2i", 0.4687, 0.2703, 0.7716]], "relaxed_in": "r²SCAN+U (U = 1.7 eV on Mn, 2.5 eV on Fe and 1 eV on V)", "starting_structure": "a calculated one from the Materials Project"}, "values": {"sites": {"Mn1": {"Vzz_1e21_V_per_m2": 5.67, "asymmetry": 0.62, "isotope": "55Mn", "quadrupole_coupling_size_MHz": 45.3, "highest_NQR_line_MHz": 12.8}, "Mn2": {"Vzz_1e21_V_per_m2": 5.82, "asymmetry": 0.31, "isotope": "55Mn", "quadrupole_coupling_size_MHz": 46.4, "highest_NQR_line_MHz": 13.7}, "Fe1": {"Vzz_1e21_V_per_m2": -1.92, "asymmetry": 0.6}, "Fe2": {"Vzz_1e21_V_per_m2": -3.51, "asymmetry": 0.57}, "V1": {"Vzz_1e21_V_per_m2": -1.6, "asymmetry": 0.64, "Vzz_axis": "at 30° to its shortest bond (to O)", "isotope": "51V", "quadrupole_coupling_size_MHz": 2.02, "highest_NQR_line_MHz": 0.413}, "V2": {"Vzz_1e21_V_per_m2": -0.79, "asymmetry": 0.71, "Vzz_axis": "at 46° to its shortest bond (to O)", "isotope": "51V", "quadrupole_coupling_size_MHz": 0.999, "highest_NQR_line_MHz": 0.203}, "V3": {"Vzz_1e21_V_per_m2": 1.19, "asymmetry": 0.52, "Vzz_axis": "at 68° to its shortest bond (to O)", "isotope": "51V", "quadrupole_coupling_size_MHz": 1.5, "highest_NQR_line_MHz": 0.312}, "O1": {"Vzz_1e21_V_per_m2": -3.73, "asymmetry": 0.8, "isotope": "17O", "quadrupole_coupling_size_MHz": 2.31, "highest_NQR_line_MHz": 0.631}, "O2": {"Vzz_1e21_V_per_m2": -3.18, "asymmetry": 0.6, "isotope": "17O", "quadrupole_coupling_size_MHz": 1.97, "highest_NQR_line_MHz": 0.557}, "O3": {"Vzz_1e21_V_per_m2": -2.59, "asymmetry": 1.0, "isotope": "17O", "quadrupole_coupling_size_MHz": 1.61, "highest_NQR_line_MHz": 0.425}, "O4": {"Vzz_1e21_V_per_m2": 2.24, "asymmetry": 0.13, "isotope": "17O", "quadrupole_coupling_size_MHz": 1.38, "highest_NQR_line_MHz": 0.414}, "O5": {"Vzz_1e21_V_per_m2": 3.59, "asymmetry": 0.28, "isotope": "17O", "quadrupole_coupling_size_MHz": 2.22, "highest_NQR_line_MHz": 0.657}, "O6": {"Vzz_1e21_V_per_m2": -3.58, "asymmetry": 0.56, "isotope": "17O", "quadrupole_coupling_size_MHz": 2.22, "highest_NQR_line_MHz": 0.63}, "O7": {"Vzz_1e21_V_per_m2": 3.93, "asymmetry": 0.21, "isotope": "17O", "quadrupole_coupling_size_MHz": 2.43, "highest_NQR_line_MHz": 0.723}, "O8": {"Vzz_1e21_V_per_m2": -3.62, "asymmetry": 0.26, "isotope": "17O", "quadrupole_coupling_size_MHz": 2.24, "highest_NQR_line_MHz": 0.663}, "O9": {"Vzz_1e21_V_per_m2": -5.12, "asymmetry": 0.34, "isotope": "17O", "quadrupole_coupling_size_MHz": 3.17, "highest_NQR_line_MHz": 0.93}, "O10": {"Vzz_1e21_V_per_m2": -3.68, "asymmetry": 0.55, "isotope": "17O", "quadrupole_coupling_size_MHz": 2.28, "highest_NQR_line_MHz": 0.65}, "O11": {"Vzz_1e21_V_per_m2": 3.98, "asymmetry": 0.32, "isotope": "17O", "quadrupole_coupling_size_MHz": 2.46, "highest_NQR_line_MHz": 0.725}, "O12": {"Vzz_1e21_V_per_m2": 2.74, "asymmetry": 0.84, "isotope": "17O", "quadrupole_coupling_size_MHz": 1.7, "highest_NQR_line_MHz": 0.461}}}, "ground_state": {"method": "r²SCAN+U", "program": "dft", "energy_above_hull_meV_per_atom": 0, "magnetic_order": "antiferromagnetic"}, "notes_on_the_results": {"notes": ["By Löwdin's projections, V1's d orbitals hold 3.22 electrons, and dxy + dx²−y² − (dxz + dyz)/2 − dz² is −0.09, with z along the axis of Vzz; V2's d orbitals hold 3.22 electrons, and dxy + dx²−y² − (dxz + dyz)/2 − dz² is −0.02, with z along the axis of Vzz; V3's d orbitals hold 3.23 electrons, and dxy + dx²−y² − (dxz + dyz)/2 − dz² is −0.01, with z along the axis of Vzz. These counts move charge from anions to cations, so they compare only between sites with like neighbours, and to about 0.03 electron. A positive imbalance makes Vzz more positive, but uneven p orbitals, which aren't counted, often outweigh it.", "Where the asymmetry is near 1, Vzz's sign and axis say little."]}, "run_times": {"this_property": ["r²SCAN+U single point with electric field gradients (74 atoms, 48 k-points, spin-polarised): 3.4 min on 16 vCPUs (AMD EPYC).", "r²SCAN+U single point (74 atoms, 48 k-points, spin-polarised): 6.2 min on 16 vCPUs (AMD EPYC).", "Together these used 2.6 vCPU-hours."]}}